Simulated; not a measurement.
{"material": "amorphous Ge₃₈S₃₃Se₂₉", "family": "selector and phase-change alloys", "design": {"base": "Ge", "second": "Se", "second_percent": 29, "third": "S", "third_percent": 33, "fourth": null, "fourth_percent": 0}, "nominal_atomic_percent": {"Ge": 38.0, "S": 33.0, "Se": 29.0}, "method": "One cell of this glass, which learned potentials quenched from the melt and DFT then relaxed. One cell's values scatter about the glass's. The melts were cooled under a load, which was chosen to bring six trial glasses near their measured densities. So fast a quench leaves more disorder than a real glass has, and the composition may really crystallise or unmix. VASP then calculated the cells in r²SCAN+rVV10 at one k-point, without spin. A cell counts as relaxed if no force is over 0.15 eV/Å. A learned potential proposes how the ions follow a strain or a field, and directions in which it slides are pinned. That can leave one cell's modulus a fifth too high. The moduli are Voigt's averages, an upper bound. Neighbours are counted within 0.4 Å of the sum of their covalent radii but not across four-membered rings, and their means are over the atoms. The mean bond length averages each kind of bond's median. The formation energy is from the elements' crystals and molecules, whose runs had their own cutoff and k-meshes, with no correction. The electrons' responses are plain r²SCAN's. The spectrum is of independent electrons on a finer mesh, with the empty bands raised by HSE06's shift. Tauc's line is fitted where α is 100,000 to 400,000 per cm. The index is at 1550 nm, from that spectrum alone. The index leaves out the defects' absorption, below the Tauc gap or under 0.25 eV in r²SCAN. A nearly gapless cell's index can be a fifth from the others'.", "check_against_measurements": {"summary": "Against measurements on chalcogenide films and glasses, this method's mean error, and its root-mean-square error in a change, were: density 3% low and 4% (32 cases, and 1 with no value); Young's modulus 14% low and 20% (32 cases); index 7% high and 11% (18 cases); dielectric constant κ 4% high and 24% (8 cases, and 2 with no value); Tauc gap 22% low and 29% (27 cases). Over amorphous materials of all sorts, they were 1% high and 2% for 50 bond lengths, and 1% high and 13% for 53 coordination numbers. Between like materials the Tauc gap did no better than predicting no change. There were too few cases to judge dielectric constant κ. No formation energy or thermal conductivity was compared.", "properties": {"density": {"bar": "met", "least_change_taken_as_resolved": "10%"}, "Young's modulus": {"bar": "missed, with an error in a change of 20%, against a bar of 13% and 44% for predicting no change", "least_change_taken_as_resolved": "22%"}, "refractive index": {"bar": "missed, with an error in a change of 11%, against a bar of 3.5% and 22% for predicting no change", "least_change_taken_as_resolved": "13%"}, "mean bond length": {"bar": "missed, with an error in a change of 2.7% among films, against a bar of 2% and 22% for predicting no change", "least_change_taken_as_resolved": "4%"}, "mean coordination number": {"bar": "missed, with an error in a change of 13% (15% among films), against a bar of 10% and 69% for predicting no change", "least_change_taken_as_resolved": "17%"}}, "failed": {"Tauc gap, between like materials": "an error in a change of 29%, against a bar of 9% and 24% for predicting no change"}}, "atoms_in_the_cell": {"Ge": 38, "S": 33, "Se": 29}, "density_g_per_cm3": 3.745, "youngs_modulus_gpa": 22.16, "mean_coordination": 2.74, "mean_bond_length_angstrom": 2.316, "formation_energy_ev_per_atom": -0.225, "static_dielectric_constant": 9.613, "refractive_index": 2.507, "tauc_gap_ev": 1.702, "bulk_modulus_gpa": 16.47, "shear_modulus_gpa": 8.685, "electronic_dielectric_constant": 6.133, "hse06_gap_between_levels_at_gamma_ev": 1.888, "failures": [], "structure_from_the_learned_potential": {"cubic_cell_side_angstrom": 13.873, "positions_angstrom": {"Ge": [[2.346, 3.277, 3.632], [5.822, 1.187, 12.826], [9.104, 1.89, 11.099], [10.994, 9.39, 12.827], [13.702, 12.311, 11.893], [9.572, 7.054, 8.438], [7.193, 12.532, 10.357], [13.548, 9.283, 10.387], [13.665, 12.696, 4.617], [11.555, 3.702, 6.609], [4.546, 10.159, 4.696], [1.873, 0.537, 9.551], [11.715, 10.345, 2.061], [5.728, 4.31, 3.838], [12.242, 0.396, 9.383], [0.062, 10.154, 0.043], [5.484, 7.355, 2.475], [5.135, 2.858, 7.608], [3.017, 5.986, 7.691], [5.799, 4.399, 0.398], [9.253, 4.588, 1.265], [7.992, 8.928, 11.062], [7.854, 10.153, 3.082], [11.177, 2.426, 3.426], [13.814, 2.091, 11.59], [13.169, 7.319, 8.215], [5.017, 10.34, 8.19], [1.045, 6.171, 4.993], [5.737, 0.787, 4.955], [3.055, 0.761, 1.805], [9.938, 10.587, 6.017], [12.535, 3.999, 0.319], [4.604, 8.036, 9.929], [10.784, 13.758, 6.911], [2.099, 11.113, 2.512], [9.523, 13.237, 3.417], [11.797, 6.169, 2.902], [8.508, 4.277, 8.255]], "S": [[9.482, 7.867, 12.328], [0.211, 4.031, 12.566], [0.322, 9.306, 8.256], [10.837, 4.473, 4.281], [9.523, 2.664, 7.128], [6.965, 6.116, 3.632], [7.656, 5.344, 13.641], [3.1, 3.564, 7.836], [0.779, 10.615, 4.21], [1.213, 10.132, 11.73], [4.857, 3.201, 12.606], [0.473, 3.877, 4.578], [10.212, 10.856, 0.377], [8.975, 12.797, 5.538], [8.904, 9.1, 9.02], [4.217, 11.662, 3.092], [13.485, 5.527, 1.594], [10.634, 4.355, 13.226], [1.698, 0.787, 11.925], [12.716, 8.222, 13.565], [8.12, 6.094, 7.019], [11.272, 7.384, 7.016], [8.985, 13.772, 9.895], [7.607, 10.974, 11.928], [0.141, 12.706, 9.501], [3.669, 4.924, 4.322], [10.026, 6.803, 1.831], [6.428, 3.069, 5.585], [5.476, 8.187, 7.864], [5.985, 2.939, 2.13], [0.512, 5.665, 7.348], [9.964, 9.666, 3.755], [4.109, 10.227, 10.196]], "Se": [[12.197, 11.69, 6.424], [6.949, 11.709, 8.153], [5.129, 0.543, 7.322], [6.813, 8.947, 1.335], [3.182, 1.067, 4.251], [11.817, 0.817, 11.878], [2.328, 2.941, 1.277], [7.756, 12.322, 2.168], [3.414, 11.01, 6.584], [12.873, 7.027, 10.54], [2.104, 9.312, 1.03], [6.264, 7.371, 11.456], [3.746, 8.07, 3.979], [13.866, 2.384, 9.221], [11.778, 12.778, 2.739], [12.94, 7.609, 4.286], [9.002, 1.63, 3.074], [11.669, 10.729, 10.882], [12.192, 1.485, 5.433], [1.23, 13.118, 1.52], [6.547, 3.595, 9.387], [4.227, 6.147, 0.845], [9.866, 5.251, 9.941], [2.886, 6.496, 10.134], [8.119, 1.217, 13.282], [12.566, 1.955, 1.581], [4.897, 13.668, 0.697], [5.254, 13.852, 10.843], [6.846, 9.86, 5.208]]}}, "structure_relaxed_by_dft": {"cubic_cell_side_angstrom": 13.939, "positions_angstrom": {"Ge": [[2.328, 3.229, 3.674], [5.894, 1.205, 12.928], [9.133, 1.925, 11.139], [11.049, 9.476, 12.855], [13.58, 12.427, 11.87], [9.688, 7.161, 8.463], [7.257, 12.602, 10.422], [13.648, 9.394, 10.462], [13.699, 12.692, 4.716], [11.504, 3.702, 6.658], [4.593, 10.165, 4.705], [1.943, 0.48, 9.745], [11.796, 10.374, 2.053], [5.725, 4.324, 3.801], [12.412, 0.715, 9.243], [0.043, 10.212, 0.128], [5.488, 7.374, 2.484], [5.19, 2.983, 7.533], [3.024, 6.033, 7.682], [5.832, 4.418, 0.389], [9.336, 4.565, 1.192], [8.042, 8.986, 11.106], [7.91, 10.117, 3.113], [11.176, 2.369, 3.478], [13.925, 2.181, 11.651], [13.317, 7.399, 8.306], [5.046, 10.356, 8.224], [1.016, 6.155, 5.006], [5.859, 0.798, 5.015], [3.088, 0.706, 1.853], [9.932, 10.525, 6.038], [12.549, 4.001, 0.314], [4.645, 8.029, 9.958], [10.734, 13.696, 6.993], [2.111, 11.102, 2.56], [9.536, 13.235, 3.464], [11.789, 6.138, 2.96], [8.524, 4.412, 8.247]], "S": [[9.519, 7.941, 12.409], [0.239, 4.08, 12.705], [0.448, 9.377, 8.362], [10.778, 4.43, 4.284], [9.472, 2.681, 7.24], [6.967, 6.135, 3.635], [7.696, 5.355, 13.686], [3.11, 3.59, 7.649], [0.786, 10.64, 4.29], [1.161, 10.381, 11.824], [4.875, 3.197, 12.682], [0.472, 3.829, 4.675], [10.338, 10.983, 0.342], [8.948, 12.762, 5.563], [8.928, 9.178, 9.05], [4.252, 11.637, 3.064], [13.486, 5.464, 1.679], [10.716, 4.486, 13.202], [1.63, 0.756, 12.103], [12.755, 8.285, 13.61], [8.353, 6.207, 6.917], [11.429, 7.53, 7.093], [9.058, 13.823, 9.95], [7.68, 11.036, 11.984], [0.037, 12.889, 9.511], [3.66, 4.912, 4.294], [10.04, 6.792, 1.852], [6.51, 3.11, 5.537], [5.526, 8.198, 7.892], [6.062, 2.954, 2.105], [0.52, 5.707, 7.406], [10.015, 9.61, 3.765], [4.082, 10.226, 10.206]], "Se": [[12.186, 11.614, 6.467], [6.949, 11.779, 8.212], [5.384, 0.655, 7.417], [6.841, 8.954, 1.353], [3.186, 1.043, 4.297], [11.795, 1.038, 11.731], [2.274, 2.859, 1.328], [7.807, 12.279, 2.188], [3.47, 11.039, 6.589], [13.004, 7.126, 10.641], [2.007, 9.235, 1.135], [6.305, 7.433, 11.511], [3.764, 8.069, 4.026], [0.346, 2.544, 9.33], [11.803, 12.819, 2.82], [13.004, 7.599, 4.274], [8.979, 1.559, 3.176], [11.672, 10.762, 10.847], [12.156, 1.444, 5.538], [1.295, 13.092, 1.49], [6.433, 4.002, 9.275], [4.253, 6.162, 0.835], [9.872, 5.352, 9.975], [2.998, 6.402, 10.158], [8.196, 1.219, 13.364], [12.385, 1.898, 1.484], [5.018, 13.778, 0.778], [5.335, 0.008, 10.931], [6.884, 9.815, 5.235]]}}, "run_times": ["melt and quench on a learned NEP in LAMMPS, and an anneal on PET-MAD-S 1.6, 6 runs (100 atoms): 954 to 1,520 s each on 4 vCPUs (AMD EPYC).", "r²SCAN+rVV10 relaxation in VASP, 6 runs (100 atoms): 445 to 4,127 s each on 16 vCPUs (AMD EPYC, Intel Xeon).", "r²SCAN response to a field in VASP, 4 runs (100 atoms): 1,150 to 3,476 s each on 16 vCPUs (AMD EPYC, Intel Xeon).", "r²SCAN+rVV10 force constants in VASP, 4 runs (100 atoms): 576 to 893 s each on 16 vCPUs (AMD EPYC).", "r²SCAN+rVV10 elastic constants in VASP, 6 runs (100 atoms): 685 to 1,287 s each on 16 vCPUs (AMD EPYC, Intel Xeon).", "HSE06 levels in VASP, 4 runs (100 atoms): 119 to 398 s each on 16 vCPUs (AMD EPYC).", "r²SCAN optical spectrum in VASP, 4 runs (100 atoms): 612 to 1,298 s each on 16 vCPUs (AMD EPYC, Intel Xeon)."]}